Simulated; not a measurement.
{"formula": "Tl2CdCoF6", "space_group": "P2/m", "property": "band gap", "method": {"name": "HSE06, without phonons or spin–orbit coupling, but for the values that name the coupling", "program": "dft", "known_error": "In our tests on 44 magnetic insulators of 3d metals, HSE06 missed the measured gap, mostly an edge of absorption, by 0.7 eV on average, and was usually too wide."}, "notes": ["Whether the gap is direct is judged in the zone of the magnetic cell, which is twice as large as the crystal's primitive cell and folds its bands.", "Excitations within a partly filled d shell can absorb light far below this gap.", "That is with the moments along c, and is only an estimate, since a magnet's band edges may be other states in the two methods.", "The remaining notes are on the crystal's structure and ground state.", "r²SCAN+U can choose the wrong magnetic order, or give one to a crystal that really has none.", "With a U, an order of the d orbitals can distort a crystal far more than it really does."], "values": {"band_gap_eV": 3.73, "gap_type": "indirect", "least_direct_gap_eV": 3.78, "band_gap_with_spin_orbit_eV": 3.6, "sizes_of_the_largest_moments_within_atomic_spheres_μB": {"Co": 2.65}}, "structure": {"cell": {"a": 4.303, "b": 6.023, "c": 6.015, "beta": 90.07}, "sites": [["Tl", "1a", 0, 0, 0], ["Tl", "1f", 0, 0.5, 0.5], ["Cd", "1e", 0.5, 0.5, 0], ["Co", "1g", 0.5, 0, 0.5], ["F", "1b", 0, 0.5, 0], ["F", "1c", 0, 0, 0.5], ["F", "4o", 0.4961, 0.2384, 0.7376]], "relaxed_in": "r²SCAN+U (U = 2.3 eV on Co)", "starting_structure": "a calculated one, made by putting other elements into a structure from the Materials Project or the Crystallography Open Database and relaxing it with the learned potential PET-OMat"}, "ground_state": {"method": "r²SCAN+U", "program": "dft", "energy_above_hull_meV_per_atom": 4, "band_gap_eV": 2.99, "band_gap_with_spin_orbit_eV": 2.87, "magnetic_order": "antiferromagnetic"}, "notes_on_the_results": {"notes": ["The gap with spin–orbit coupling is HSE06's, less the 0.13 eV that the coupling takes from the gap in r²SCAN+U on this structure.", "The remaining notes are on the crystal's structure and ground state.", "The crystal's structure is within 0.1 Å of space group P4/mmm.", "The crystal's relaxation began in space group P4/mmm with 10 atoms in the primitive cell, and didn't keep that symmetry."]}, "run_times": {"this_property": ["HSE06 single point with band energies (20 atoms, 3×3×3 k-mesh, bands at 5 k-points, spin-polarised): 2.9 min on 16 vCPUs (Intel Xeon)."]}}